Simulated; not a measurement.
{"formula": "Sr2AgAu4Si3", "space_group": "P-4m2", "property": "relaxed structure and formation energy", "method": {"name": "r²SCAN", "program": "our DFT code", "known_error": "On alloys and other crystals with few anions or none in our tests, it missed measured formation enthalpies by 0.05 eV per atom and volumes by 1.5% on average. Its competing phases and elements may have used any of our builds. Put on one zero, their energies agreed within 0.13 meV per atom in nine of ten, but about one magnetic run in fifty ended in another state."}, "notes": ["A learned potential took the relaxation's first steps, and DFT finished it. No distortion of lower symmetry was looked for, except any that an order of spins or orbitals brings, so the crystal may be unstable against one.", "The values with spin–orbit coupling rest on a further run, with no atom moved. All the others leave it out. In our tests on six compounds, our DFT code and VASP differed by 0.01 eV per atom on average in the coupling's effect on the formation energy.", "The hull is built from a list of measured and predicted phases of these elements, in the same method. Most of those were relaxed by a learned potential and then loosely by DFT, which in a few left the potential's cell as it was.", "In our tests the cohesive energies of 22 transition metals missed by 0.4 eV per atom on average, and a compound carries its elements' errors in proportion.", "The states at the Fermi level are averaged over about 0.1 eV.", "A label such as Au1 counts that element's sites, in the structure's order.", "The formation energy is relative to fcc Sr (ferromagnetic in r²SCAN, unlike the real metal; the moments lower that metal by about 8 meV per Sr atom), fcc Ag, fcc Au and diamond Si.", "Our list of phases has no other structure of this formula, so none was compared."], "structure": {"cell": {"a": 4.457, "c": 10.41}, "sites": [["Sr", "2g", 0, 0.5, 0.251], ["Ag", "1a", 0, 0, 0], ["Au", "1c", 0.5, 0.5, 0.5], ["Au", "1d", 0, 0, 0.5], ["Au", "2g", 0, 0.5, 0.8581], ["Si", "1b", 0.5, 0.5, 0], ["Si", "2g", 0, 0.5, 0.6252]], "relaxed_in": "r²SCAN", "before_relaxation": {"source": "a calculated one from the Alexandria database", "space_group": "P-4m2", "cell": {"a": 4.529, "c": 10.351}, "sites": [["Sr", "2g", 0, 0.5, 0.2505], ["Ag", "1a", 0, 0, 0], ["Au", "1c", 0.5, 0.5, 0.5], ["Au", "1d", 0, 0, 0.5], ["Au", "2g", 0, 0.5, 0.8577], ["Si", "1b", 0.5, 0.5, 0], ["Si", "2g", 0, 0.5, 0.6222]]}}, "values": {"formation_energy_eV_per_atom": -0.48, "energy_above_hull_meV_per_atom": 50, "cohesive_energy_eV_per_atom": 3.9, "band_gap_eV": 0.0, "states_at_fermi_level_per_eV_per_atom": 0.32, "unenhanced_sommerfeld_coefficient_mJ_per_K2_per_mol_of_atoms": 0.76, "density_g_per_cm3": 9.28, "volume_Å3_per_atom": 20.68, "magnetic_order": "none", "formation_energy_with_spin_orbit_eV_per_atom": -0.5, "band_gap_with_spin_orbit_eV": 0.0, "states_at_fermi_level_with_spin_orbit_per_eV_per_atom": 0.33, "dimensions_of_bonding": 3, "is_polar": false, "nearest_neighbours_Å": {"Au–Si": 2.42, "Ag–Au": 2.67, "Sr–Au": 3.35}, "neighbours": {"Sr": "8 Au (4 at 3.35 and 4 at 3.42 Å), 6 Si (4 at 3.40 and 2 at 3.43 Å) and 2 Ag at 3.43 Å [1 more Si at 3.90 Å]", "Ag": "4 Au at 2.67 Å, 4 Si at 3.15 Å and 4 Sr at 3.43 Å [distorted cuboctahedron]", "Au1 and Au2": "4 Si at 2.58 Å, 4 Au at 3.15 Å and 4 Sr at 3.42 Å", "Au3": "3 Si (1 at 2.42 and 2 at 2.67 Å), 2 Ag at 2.67 Å and 4 Sr at 3.35 Å", "Si1": "4 Au at 2.67 Å, 4 Ag at 3.15 Å and 4 Sr at 3.43 Å [distorted cuboctahedron]", "Si2": "5 Au (1 at 2.42 and 4 at 2.58 Å) and 4 Sr at 3.40 Å [1 more Sr at 3.90 Å]"}, "lowest_mixture_of_other_formulas": [{"formula": "SrAu3Si", "space_group": "P4/nmm", "share_of_atoms": 0.6, "formation_energy_eV_per_atom": -0.606, "structure_is_by_analogy": true}, {"formula": "Sr2AuSi3", "space_group": "Fmmm", "share_of_atoms": 0.24, "formation_energy_eV_per_atom": -0.692, "structure_is_from": "OQMD"}, {"formula": "Ag", "share_of_atoms": 0.1}, {"formula": "Si", "share_of_atoms": 0.06}], "energy_above_that_mixture_meV_per_atom": 50}, "notes_on_the_results": {"notes": ["No lower state came from starting with parallel spins."]}, "run_times": {"relaxation_and_ground_state": ["The learned potential PET-MAD, first guess at the structure, which DFT may not use (10 atoms): 13 s on 4 vCPUs (AMD EPYC).", "Our DFT code, r²SCAN single point, 5 runs (10 atoms): from 14 s (192 k-points, light settings) to 23 s (192 k-points, spin-polarised, light settings) on 4 vCPUs (AMD EPYC), summing to 92 s.", "Our DFT code, r²SCAN relaxation (10 atoms, 196 k-points, 5 steps): 10 s on 16 vCPUs (AMD EPYC).", "Our DFT code, r²SCAN single point with band energies (10 atoms, 256 k-points, bands at 121 k-points): 16 s on 16 vCPUs (AMD EPYC).", "Our DFT code, r²SCAN single point with density of states (10 atoms, 147 k-points, 1,176-point k-mesh for the density of states): 9 s on 16 vCPUs (AMD EPYC).", "Our DFT code, r²SCAN+SOC single point with density of states (10 atoms, 147 k-points, 1,176-point k-mesh for the density of states): 34 s on 16 vCPUs (AMD EPYC).", "Together these used 25 vCPU-minutes."]}}